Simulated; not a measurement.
{"formula": "CH4FMgNa3O7P2", "space_group": "P2_1/m", "property": "refractive index and optical absorption", "method": {"name": "r²SCAN+rVV10 by independent particles, moved to HSE06's gap, without excitons, local fields, phonons or spin–orbit coupling", "program": "dft", "known_error": "In our tests on 54 crystals with direct gaps over 1.2 eV, it missed the refractive index measured below the gap by 3% on average, while Abbe numbers were about a quarter too high, and absorption near the edge was often only half the measured."}, "notes": ["The onsets share the error of HSE06's gap. In our tests on 19 crystals other than halides to which it gave over 6 eV, HSE06 missed the measured gap, mostly an edge of absorption, by 0.65 eV on average, and was usually too narrow.", "The remaining notes are on the crystal's structure and ground state.", "The gap in r²SCAN+rVV10 is typically 20 to 30% too narrow, by our tests."], "structure": {"cell": {"a": 7.908, "b": 7.092, "c": 8.043, "beta": 118.43}, "sites": [["Na", "2e", 0.3861, 0.25, 0.2584], ["Na", "4f", 0.2017, 0.012, 0.48], ["Mg", "2a", 0, 0, 0], ["H", "4f", 0.1179, 0.1415, 0.7262], ["H", "4f", 0.4789, 0.1264, 0.9246], ["C", "2e", 0.5674, 0.25, 0.9382], ["P", "2e", 0.6224, 0.25, 0.7438], ["P", "2e", 0.774, 0.25, 0.1728], ["O", "2e", 0.0965, 0.25, 0.6419], ["O", "2e", 0.4344, 0.25, 0.5595], ["O", "2e", 0.6935, 0.25, 0.3114], ["O", "4f", 0.1055, 0.5735, 0.8091], ["O", "4f", 0.2602, 0.5702, 0.2328], ["F", "2e", 0.1025, 0.25, 0.013]], "relaxed_in": "r²SCAN+rVV10", "starting_structure": "a measured one from the Crystallography Open Database"}, "values": {"refractive_index_at_long_wavelengths": 1.55, "electronic_permittivity": 2.39, "refractive_index_at_589_nm": 1.56, "refractive_index_at_589_nm_by_polarisation": {"at 17° from a": 1.55, "at 11° from c": 1.56, "along b": 1.57}, "birefringence_at_long_wavelengths": 0.021, "birefringence_at_589_nm": 0.021, "abbe_number": 74, "onset_of_direct_absorption_at_1_per_μm_eV": 7.29, "onset_above_band_gap_eV": 0.36, "onset_of_direct_absorption_at_10_per_μm_eV": 8.54, "direct_absorption_at_589_nm_per_μm": 0, "efficiency_of_an_ideal_solar_cell_0.5_μm_thick_by_direct_absorption_percent": 0.0}, "ground_state": {"method": "r²SCAN+rVV10", "program": "dft", "energy_above_hull_meV_per_atom": 49, "magnetic_order": "none"}, "notes_on_the_results": {"notes": ["Every transition is moved up by 1.24 eV, which makes the least direct gap 6.93 eV, as in HSE06. That is also its band gap.", "The transition across r²SCAN+rVV10's least direct gap, at Γ, is forbidden or nearly so: its Kane energy 2|p|²/m is under 0.01 eV. The first transition at that point whose mean Kane energy is 1 eV or more lies 0.28 eV higher.", "Direct absorption that is under 1 per μm, but can still matter in a thick piece, begins at the least direct gap of 6.93 eV.", "Some polarisation reaches 1 per μm at 7.21 eV, and at 7.81 eV all of them do, a spread of 0.60 eV. The first polarisation lies at 10° from c and the last along b, 90° apart."]}, "run_times": {"this_property": ["HSE06 single point with band energies (38 atoms, 20 k-points, bands at 6 k-points): 39 s on 16 vCPUs (AMD EPYC).", "r²SCAN+rVV10 single point with independent-particle optics, 2 runs (38 atoms, 48 k-points): 22 s (1 k-point for the optics, 68 empty bands) and 3.9 min (101 empty bands) on 16 vCPUs (AMD EPYC).", "Together these used 78 vCPU-minutes."]}}